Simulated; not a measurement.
{"step": "SiH3N(CH3)2* → N(CH3)2* + SiH3*", "covered_by": "CO*, 6 in the cell, or 6.2 a nm²", "face": "CsCl-type RuSi(110)", "about": "Part of a network of reactions for the thermal atomic layer deposition of RuSi on itself. The slab was cut from the crystal at rev-vdW-DF2's lattice (a = 2.931 Å), and is 6.3 Å thick, with its lowest 50% of atoms held and Ru and Si outermost. In rev-vdW-DF2 it had the lowest surface energy of 8 endings of 5 low-index faces that aren't polar, each in its smallest cell, at chemical potentials midway between those of the film's equilibria with its two neighbouring solids. In rev-vdW-DF2's tests of this slab with Cl, CO and an adatom, a finer k-mesh than the energies' moved an energy of adsorption by up to 0.03 eV (1.5%), a wider cell (where the site was the same) by 0.02 eV (1.1%), and more held layers by 0.04 eV (2.2%), where the percentages are of those energies' mean size. The film is taken to be this form of the crystal, though it may grow in another, or be amorphous.", "method": "Plane-wave PAW DFT in our DFT code. rev-vdW-DF2 made the structures and vibrations, from starts that learned potentials proposed, and r²SCAN+rVV10, optB88-vdW and RPBE are single points on those structures. optB88-vdW is close kin to rev-vdW-DF2, so their agreement shows little. RPBE has no dispersion, so it binds large fragments too weakly, to the slab and to each other. A star marks what is adsorbed. Energies are electronic, with no zero-point energy unless they say so. PET-MAD ran with D3 dispersion. The slab is Ru32Si32, with its lowest 32 atoms held, in a cell of 0.97 nm² by 25 Å, with a dipole correction. Its k-mesh is 2×2 shifted for structures and 3×3 for energies, which are extrapolated from a Gaussian smearing of 0.2 eV. Each energy had a search for lower electronic states. rev-vdW-DF2's also tested for a magnet, and the other methods have spin only where it found one. In a bond or a structure the slab's atoms are marked (s) and the layer's (l), and z is from the slab's highest atom under the layer alone. Atoms count as bonded within 1.22 times the sum of their covalent radii plus 0.1 Å, and hollows of different stacking aren't told apart. Wavenumbers are with the slab held still, so by the reduced mass the stretch of a bond to one of its atoms is too low, by up to about half where that atom is much the lighter. The layer is held still too, so the stretch of a heavy atom's bond to one of its light atoms can be several times too low. The layer's copies are spectators, and whatever the equation names is added to them. Every structure has that same count, which stay whole on the slab but are arranged anew, and its energy is taken against the layer alone, as its own search arranged it, which needn't be the lowest way. What is added can squeeze the spectators into the rest of a small cell, which can cost more than on a wide face at this coverage. Only a metal atom that is added, bare or in a complex, may bond to spectators, and not if one of its ligands is their like. Any other bond to one counts as another species, and so as another step. Whether such a layer would form, or last at a process's temperature, isn't tested here. Each reactant and product is at its lowest found, in a cell of its own with the whole layer. But SiH3N(CH3)2* was sought by landing the free molecule, so a lower form may lie behind a barrier. A path may pass through such a form, and the values still count from the given one.", "the_layer_alone_in_rev-vdW-DF2": {"copies_by_their_bonds": {"C to 1 Ru": 6}}, "search": "The learned potential PET-MAD began 18 scans and 40 guesses with the bonds half made, tried tops in 112 further arrangements of the spectators, and refined the lowest. DFT tried 3 of its lowest paths, and a lower one may exist. Moves between sites, of the spectators too, are taken to be faster than the step.", "known_errors": ["Against 15 barriers of small molecules on Ru, Rh, Ir and NiAl, derived from measurements (three are those of functionals that match molecular beams, one of them RPBE), the mean absolute error was 0.41 eV (46% of the mean size) in rev-vdW-DF2, 0.50 (55%) in r²SCAN+rVV10, 0.35 (39%) in optB88-vdW and 0.16 (18%) in RPBE. On average rev-vdW-DF2 put the 7 from the gas 0.56 eV (77%) too low, the 5 splittings on the surface 0.29 eV (31%) too low and the 3 recombinations 0.28 eV (22%) too high. In rev-vdW-DF2, 29 differences between them of over 0.2 eV (0.87 on average) were 58% off, and 86% had the right sign. So rev-vdW-DF2 missed our pass mark (0.2 eV and 25%, with differences under 50% off and 85% right in sign). RPBE met it. Trends between faces are barely tested. No measured case had a halogen, a precursor or a large ligand, or was on Mo or a silicide.", "That check is of clean faces. Among spectators only two values were checked, water's binding among O on Ru and CO's barrier to burning among O on Rh (with 0.44 of a layer, against the measured 0.5), and the mean absolute error was 0.18 eV (20% of the mean size) in rev-vdW-DF2, 0.33 (37%) in r²SCAN+rVV10, 0.18 (21%) in optB88-vdW and 0.27 (30%) in RPBE. These are too few for a pass.", "A lower arrangement may exist. A fragment that is no step's reactant has seldom had such a start.", "Of 161 random states and tops on covered faces, a search twice as long from another seed found one lower by over 0.1 eV for 29 (18%), by 1.12 eV at most, and only a higher one for 25. It found one for 1 of the 2 that had none.", "In 14 random cases with no spin in the narrower cells, VASP's r²SCAN+rVV10 gave the saddles' heights over their two ends within 0.008 eV of this program's on average (1.0% of their mean size), and 0.04 eV at worst."], "outcome": "In DFT a rough band between a minimum of the reactants and one of the products showed no saddle above both, so the top is the highest minimum on it.", "top_above_the_reactants_eV": {"covered": {"rev-vdW-DF2": 0.66, "r²SCAN+rVV10": 0.61, "optB88-vdW": 0.6, "RPBE": 0.69, "range": "0.09 eV, 14% of their mean size (0.06 eV without RPBE)"}, "clean": {"rev-vdW-DF2": 1.11, "r²SCAN+rVV10": 1.15, "optB88-vdW": 1.02, "RPBE": 1.11}}, "top_above_the_free_molecule_eV": {"covered": {"rev-vdW-DF2": -0.79, "r²SCAN+rVV10": -1.1, "optB88-vdW": -0.79, "RPBE": 1.05, "range": "2.15 eV, 231% of their mean size (0.31 eV without RPBE)", "signs": "differ, but only by RPBE's"}, "clean": {"rev-vdW-DF2": -1.0, "r²SCAN+rVV10": -1.18, "optB88-vdW": -0.92, "RPBE": 0.23}}, "rise_of_the_top_from_the_clean_face_eV": {"rev-vdW-DF2": 0.21, "r²SCAN+rVV10": 0.07, "optB88-vdW": 0.13, "RPBE": 0.82, "range": "0.75 eV, 244% of their mean size (0.14 eV without RPBE)", "signs": "agree"}, "entrance": "PET-MAD pressed the molecule through the layer onto the slab and lifted it off in several ways, and DFT relaxed only the highest point of the lowest one or two, with the height of its centre held and springs that keep its bonds from stretching far, which can raise it. A point whose layer then moved by over 0.8 Å is passed over, so the easiest way in may be lower. It lay 3.4 Å from the slab, and at -0.32 eV against the free molecule in rev-vdW-DF2. So no clear barrier over the gas was seen, but the potential may hide one further in. The layer moved by up to 0.4 Å in that relaxation, so a point further in may lie higher.", "rates": {"about": "By transition-state theory, at kT/h over the highest in free energy of the top and the two sides, with no tunnelling, diffusion or count of equivalent paths. Where two fragments meet, a constant is per site, and is to be multiplied by both coverages. The adsorbate's atoms vibrate harmonically on a rigid slab, with imaginary modes and those under 50 cm⁻¹ raised to that, which understates the entropy of what is loosely bound. They leave out the layer's own vibrations and the entropy of its arrangements. The products apart have no energy here, so no rise to them is counted.", "°C": [200, 300, 400], "forward": {"rev-vdW-DF2_zero_point_change_to_the_top_eV": -0.05, "rev-vdW-DF2_prefactor_over_the_top_at_300_°C_per_s": "3.3e+13", "log10_rate_constant_per_s": {"rev-vdW-DF2": [6.9, 8.1, 9.0], "r²SCAN+rVV10": [7.4, 8.6, 9.4], "optB88-vdW": [7.6, 8.7, 9.5], "RPBE": [6.6, 7.9, 8.9], "range": [1.0, 0.8, 0.6], "range_without_RPBE": [0.7, 0.6, 0.5]}}, "from_the_gas": {"about": "Of an ideal gas that is trapped at every collision, and then either leaves or takes this step, on 15 sites a nm². It assumes a free way to where the path begins, which may be a ready hole in the layer, so the real chance may be orders of magnitude lower.", "collisions_per_site_and_s_at_10_Pa": [9300.0, 8500.0, 7800.0], "log10_chance_per_collision_if_the_way_in_is_free": {"rev-vdW-DF2": [0.0, -0.1, -0.3], "r²SCAN+rVV10": [0.0, 0.0, 0.0], "optB88-vdW": [0.0, -0.1, -0.3], "RPBE": [-17.5, -15.4, -13.8], "range": [17.5, 15.4, 13.8], "range_without_RPBE": [0.0, 0.1, 0.3]}}}, "in_rev-vdW-DF2": {"apart": {"SiH3N(CH3)2*": "N to 1 Si; Si to 2 Ru and 2 Si; H to 1 Ru (×2)", "SiH3*": "Si to 2 Ru; H to 1 Ru"}, "along_the_path": {"before": {"eV_against_the_top_on_the_structures_mesh": -0.51, "parting_N5–Si10_Å": 1.86, "bonded": "N to 1 Si; Si to 2 Ru and 2 Si; H to 1 Ru (×2)"}, "top": {"eV_against_the_top_on_the_structures_mesh": 0.0, "parting_N5–Si10_Å": 3.11, "bonded": "N to 1 Si; Si to 2 Ru and 1 Si; H to 1 Ru (×2)"}, "after": {"eV_against_the_top_on_the_structures_mesh": 0.0, "parting_N5–Si10_Å": 3.11, "bonded": "N to 1 Si; Si to 2 Ru and 1 Si; H to 1 Ru (×2)"}}, "at_the_top": {"bonds_to_the_slab_Å": {"N5–Si(s)": [1.76], "Si10–Si(s)": [2.25], "Si10–Ru(s)": [2.45, 2.46], "H11–Ru(s)": [1.74], "H12–Ru(s)": [1.74]}, "own_bonds_Å": {"C1–N5": 1.46, "N5–C6": 1.46, "Si10–H11": 1.69, "Si10–H12": 1.68, "Si10–H13": 1.49}, "bader_charge_e": "not given, as its basins were doubtful", "work_function_eV": {"the_layer_alone": 5.67, "with_it": 5.04}, "wavenumbers_cm-1": "99 136 165 169 216 239 240 283 286 296 363 478 521 537 566 599 945 1040 1070 1111 1146 1158 1200 1240 1392 1414 1415 1425 1442 1462 1576 1586 2166 2876 2880 2934 2940 3025 3029", "to_the_nearest_spectators_Å": ["H12–C(l) 2.80", "H11–C(l) 2.81", "N5–C(l) 3.09"], "structure_Å": "C1 0.00 0.00 3.36; H2 -0.86 0.52 3.83; H3 -0.40 -0.82 2.75; H4 0.60 -0.45 4.17; N5 0.81 0.91 2.57; C6 1.43 1.95 3.37; H7 0.66 2.59 3.86; H8 2.06 1.51 4.17; H9 2.06 2.60 2.76; Si10 -1.57 2.65 1.58; H11 -0.05 3.39 1.63; H12 -1.80 0.98 1.62; H13 -1.87 2.86 3.02; Si(s) 0.89 0.85 0.81; Si(s) -2.82 3.51 -0.08; Ru(s) 0.11 3.26 -0.10; Ru(s) -1.54 0.86 -0.10; C(l) -3.30 -1.37 1.87; C(l) 1.63 5.62 1.87; C(l) 2.07 -1.81 1.80"}}, "notes": ["In RPBE the reactant lies above the free molecule at this structure, so barriers and rates from that state mean little there."], "doubts": ["Some of these results are doubtful; see the notes after them."], "notes_on_the_results": {"doubts": ["SiH3N(CH3)2*, with the layer, moves an atom of the slab by about 0.83 Å, so it doesn't simply lie on the face as that was cut.", "In rev-vdW-DF2 1 of 5 starts of SiH3N(CH3)2* didn't stay as they were. The lowest of those became SiH2N(CH3)2* + H*, 0.21 eV above the given state, which may be short-lived.", "On PET-MAD 52 of 112 starts of SiH3N(CH3)2* on the clean face broke up, so it may split as it lands. Its state is only the lowest that stayed whole.", "The top, with the layer, moves an atom of the slab by about 0.99 Å, so it doesn't simply lie on the face as that was cut."]}, "run_times": ["a search for a fragment's layers with the learned potential PET-MAD (92 atoms): 1,372 s on 16 vCPUs (AMD EPYC).", "anneals by molecular dynamics, and relaxations with a learned potential, and not DFT (76 atoms): 104 s on one shared H100.", "relaxations with a learned potential, and not DFT (76 atoms): 1 s on one shared H100.", "rev-vdW-DF2 relaxation of a slab in our DFT code, 5 runs (76 atoms): 76 to 354 s each on 16 vCPUs (AMD EPYC, Intel Xeon).", "rev-vdW-DF2 single point on a slab in our DFT code, with a search for lower electronic states, 4 runs (76 to 89 atoms): 21 to 311 s each on 16 vCPUs (AMD EPYC, Intel Xeon).", "a search for a fragment's poses with the learned potential PET-MAD (77 atoms): 728 s on 16 vCPUs (AMD EPYC).", "a search for a step's saddles with the learned potential PET-MAD, 2 runs (77 to 89 atoms): 797 to 2,426 s each on 16 vCPUs (AMD EPYC, Intel Xeon).", "a search for a fragment's poses among spectators with the learned potential PET-MAD (89 atoms): 668 s on 16 vCPUs (AMD EPYC).", "rev-vdW-DF2 search for a saddle and its ends in our DFT code, with the learned potential PET-MAD choosing the steps (89 atoms): 1,588 s on 16 vCPUs (Intel Xeon).", "r²SCAN+rVV10 single point on a slab in our DFT code, with a search for lower electronic states, 2 runs (76 to 89 atoms): 108 to 204 s each on 16 vCPUs (AMD EPYC, Intel Xeon).", "optB88-vdW single point on a slab in our DFT code, with a search for lower electronic states, 2 runs (76 to 89 atoms): 35 to 54 s each on 16 vCPUs (AMD EPYC, Intel Xeon).", "RPBE single point on a slab in our DFT code, with a search for lower electronic states, 2 runs (76 to 89 atoms): 50 to 74 s each on 16 vCPUs (Intel Xeon).", "rev-vdW-DF2 force constants of an adsorbate by finite differences in our DFT code, 3 runs (89 atoms): 504 to 1,101 s each on 16 vCPUs (Intel Xeon)."]}